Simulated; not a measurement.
{"formula": "MgCoMn3O8", "space_group": "C2/m", "property": "band gap and magnetic moments under pressure", "method": {"name": "r²SCAN+U (U = 2.3 eV on Co and 1.7 eV on Mn), from cells of slightly less and more volume with the shape and atoms relaxed, at 0 K", "program": "dft", "known_error": "In our tests of r²SCAN on nine mostly stiff crystals without moments, the gap's dE/d ln V was on average 1.0 eV from the measured one and its dE/dP 7 meV per GPa, though a soft crystal's error per GPa can be many times that, and those tests say nothing of a magnet's slopes."}, "notes": ["The remaining notes are on the crystal's structure and ground state.", "In our tests on oxides, the gap in r²SCAN with a U missed measured ones by 0.5 eV on average, and was about as often too wide as too narrow.", "r²SCAN+U can choose the wrong magnetic order, or give one to a crystal that really has none."], "caution": "Some of these results are doubtful; see the notes after them.", "structure": {"cell": {"a": 10.136, "b": 5.748, "c": 5.691, "beta": 122.15}, "sites": [["Mg", "2a", 0, 0, 0], ["Co", "2b", 0, 0.5, 0], ["Mn", "2d", 0, 0.5, 0.5], ["Mn", "4e", 0.25, 0.25, 0], ["O", "4i", 0.2351, 0, 0.2021], ["O", "4i", 0.2796, 0, 0.807], ["O", "8j", 0.0293, 0.2644, 0.772]], "relaxed_in": "r²SCAN+U (U = 2.3 eV on Co and 1.7 eV on Mn)", "starting_structure": "a calculated one from the Materials Project"}, "values": {"gap_slope_with_pressure_meV_per_GPa": -3.6, "gap_slope_with_log_volume_eV": 0.4, "least_direct_gap_slope_with_log_volume_eV": 0.4, "log_moment_slope_with_log_volume": 0.33, "hydrostatic_bulk_modulus_GPa": 111}, "ground_state": {"method": "r²SCAN+U", "program": "dft", "energy_above_hull_meV_per_atom": 126, "band_gap_eV": 0.27, "magnetic_order": "ferrimagnetic"}, "notes_on_the_results": {"notes": ["With 1% less and more volume (steps of 0.01 in ln V), and the shape and atoms relaxed, in the same magnetic order, the pressure changes by +1.14 and −1.09 GPa, which is a bulk modulus of 111 GPa. Each 1% of volume changes a by 0.24%, b by 0.23% and c by 0.38%, and the angles too.", "The r²SCAN+U gap changes by −4 meV when squeezed and by +4 meV when stretched, so dE/d ln V is 0.40 eV and dE/dP is −3.6 meV per GPa.", "The gap stays direct, so the least direct gap has nearly the same slope.", "The integral of the spin density's size, which is 0.99 μB per atom, changes by −0.33% when squeezed and by +0.33% when stretched, so d ln m/d ln V is 0.33. The net moment doesn't change.", "Its elastic constants didn't settle whether the structure is mechanically stable, and these results are for it with its symmetry kept.", "A slope of under 1 eV in the volume is within the method's error, so even its sign is unsure.", "The remaining notes are on the crystal's structure and ground state.", "Another structure of this formula, one from the Materials Project in space group R-3m, lies 69 meV per atom below the crystal."]}, "run_times": {"this_property": ["r²SCAN+U relaxation in a fixed cell, 7 runs (13 atoms, 300 k-points, spin-polarised): from 21 s (1 step) to 51 s (5 steps) on 16 vCPUs (AMD EPYC), summing to 4.1 min.", "r²SCAN+U single point with band energies, 3 runs (13 atoms, 300 k-points, bands at 243 k-points, spin-polarised): 21 to 33 s each on 16 vCPUs (AMD EPYC), summing to 75 s.", "Together these used 86 vCPU-minutes."]}}